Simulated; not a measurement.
{"material": "Zr₂Pd on Ga₂AsSb(110)", "family": "metallic compounds on III–V and II–VI semiconductors", "design": {"semiconductor": "Ga2AsSb", "face": "(110)", "contact": "Zr2Pd"}, "name": "Zr₂Pd on Ga₂AsSb(110)", "semiconductor": "Ga2AsSb", "semiconductor_face": "(110)", "contact": "Zr2Pd", "contact_structure": "relaxed from COD 1522408", "contact_space_group": "I4/mmm", "spin": "none, so any magnetic order is left out", "terminating_element": null, "segregated_element": null, "method": "Periodic cells of alternating semiconductor and contact, each with two interfaces and its own orientation of the contact, which takes the strain. The learned potential PET-MAD chose each cell's endings and arrangement. Our DFT code then relaxed all but the semiconductor's middle in r²SCAN (PAW, 480 eV). A barrier joins r²SCAN's Fermi level to the bulk's HSE06 band edges through the electrostatic potential in that middle, with spin–orbit coupling in the valence edge. It and the interface energy are means of the cell's two interfaces. The interface energy is against the bulk semiconductor and the strained contact, whose strain energy is the learned potential's, at the chemical potentials given, which are in the middle of any range that is left free, and against the pure element for any added atoms. That with no reservoir has each cell at the potentials that favour it least, of those that the two crystals allow with the difference between the two mixed elements held as given. A relaxation has settled once its forces are under 0.12 eV/Å and the next step promises under 0.03 eV, or once they are under 0.35 eV/Å and two steps have gained under 0.03 eV.", "check_against_measurements": {"summary": "This method failed its comparison with measurements on such contacts. Against 47 published barriers of cleanly laid contacts on III–V crystals, nearly all pure metals and two on an antimony-covered face, it was 0.30 eV off (root mean square), and 0.19 eV too low on average. The difference between two contacts on one crystal was 0.22 eV off, which is worse than the 0.17 eV of predicting none, though the difference between two semiconductors under one metal did beat that. These compounds, the ordered alloys and interface energies are unchecked. So these values are this method's, and aren't known to be a real contact's.", "properties": {}}, "notes": ["arsenic's chemical potential is against its layers as r²SCAN relaxed them, which lie much further apart than in grey arsenic", "every interface is clean and at 0 K; the search lets the outer 3 to 4 Å of each crystal mix, which for a reactive metal can take up most or all of the contact, as that may be only 11 Å thick", "the search is short and can miss the lowest arrangement, and the barriers have no image lowering or band bending", "the k-mesh is shifted to leave out the zone's centre, so states at a band's very edge aren't sampled; a negative barrier means that the Fermi level lies in the band, and its size is rough", "VASP supplied the band edges' small steps from the k-mesh to the true extrema, and the spin–orbit shift", "the two mixed elements' chemical potentials differ as the energies of formation of GaAs and GaSb do, or as nearly as the contact allows", "Ga₂AsSb is an ordered crystal, which stands for the alloy with equal parts", "a parent compound's calculated gap is 0.2 to 0.4 eV too narrow, so this crystal's is probably narrower than the real alloy's"], "caution": "Some of these results are doubtful; see the notes after them.", "electron_barrier_eV": 0.1, "hole_barrier_eV": 0.31, "hse06_band_gap_eV": 0.41, "interface_energy_J_per_m2": -0.12, "interface_energy_with_no_reservoir_J_per_m2": -0.03, "values_are": "means over the cells", "cells_without_a_result": 0, "barrier_standard_error_eV": 0.07, "barrier_standard_error_is": "from the 0.14 eV by which such a contact's cells usually scatter", "chemical_potentials_against_the_elements_eV": {"Ga": -0.2, "As": -0.63, "Sb": -0.2, "Zr": -0.38, "Pd": -0.75}, "cells": [{"contact_face": "(001)", "contact_strains_percent": [2.3, -3.6], "area_angstrom2": 98.6, "formula": "As29Ga51Pd27Sb24Zr56", "electron_barrier_eV": 0.17, "hole_barrier_eV": 0.24, "interface_energy_J_per_m2": -0.28, "rough_electron_barriers_at_the_semiconductors_upper_and_lower_faces_from_the_field_in_its_middle_eV": [0.27, 0.07], "k_mesh": [4, 2, 1], "largest_force_eV_per_angstrom": 0.06, "relaxation_settled": true, "thickest_mixed_layer_angstrom": 4.2, "contact_atoms": 83, "contact_atoms_over_3.6_angstrom_from_the_semiconductors": 45, "structure_from_the_learned_potential": {"lattice_angstrom": [[4.176, 5.905, 0.0], [-12.527, 5.905, 0.0], [-3.908, 3.757, 42.886]], "species": ["Pd", "Pd", "Pd", "Pd", "Pd", "Pd", "Pd", "Pd", "Pd", "Zr", "Zr", "Zr", "Zr", "Zr", "Zr", "Zr", "Zr", "As", "Zr", "As", "Ga", "As", "Ga", "As", "Ga", "Ga", "Zr", "Zr", "Sb", "Sb", "Sb", "Ga", "Ga", "Ga", "Ga", "Sb", "As", "As", "As", "Ga", "As", "Ga", "Ga", "Ga", "Ga", "Ga", "Ga", "Ga", "Sb", "Sb", "Sb", "Sb", "As", "Ga", "As", "Ga", "As", "Ga", "As", "Ga", "Ga", "Sb", "Ga", "Sb", "Ga", "Sb", "Ga", "Sb", "As", "Ga", "As", "Ga", "As", "Ga", "As", "Ga", "Ga", "Sb", "Ga", "Sb", "Ga", "Sb", "Ga", "Sb", "As", "Ga", "As", "Ga", "As", "Ga", "As", "Ga", "Ga", "Sb", "Ga", "Sb", "Ga", "Sb", "Ga", "Sb", "As", "As", "As", "As", "Ga", "Ga", "Ga", "Ga", "Ga", "Ga", "Zr", "Ga", "Sb", "Sb", "Ga", "Ga", "Sb", "Sb", "Zr", "As", "Zr", "As", "Zr", "Zr", "Zr", "As", "As", "Zr", "Zr", "Zr", "Ga", "As", "Ga", "Pd", "Pd", "Pd", "Pd", "Pd", "Pd", "Pd", "Pd", "Pd", "Zr", "Zr", "Zr", "Zr", "Zr", "Zr", "Zr", "Zr", "Zr", "Zr", "Zr", "Zr", "Zr", "Zr", "Zr", "Zr", "Zr", "Zr", "Pd", "Pd", "Pd", "Pd", "Pd", "Pd", "Pd", "Pd", "Pd", "Zr", "Zr", "Zr", "Zr", "Zr", "Zr", "Zr", "Zr", "Zr", "Zr", "Zr", "Zr", "Zr", "Zr", "Zr", "Zr", "Zr", "Zr"], "cartesian_positions_angstrom": [[-1.289, 8.63, -17.597], [-2.444, 2.288, -17.584], [1.526, 4.542, -17.426], [-8.005, 10.016, -17.337], [-11.583, 7.55, -17.371], [-1.971, 5.512, -17.28], [-4.757, 6.403, -17.26], [-4.875, 9.416, -17.118], [-8.667, 7.226, -17.105], [-6.929, 5.237, -16.208], [-0.028, 6.668, -15.807], [-10.568, 5.504, -15.64], [-0.57, 3.376, -15.774], [-3.859, 3.909, -15.686], [2.926, 6.052, -15.598], [-2.837, 8.237, -15.302], [-9.857, 8.908, -14.975], [-4.558, 6.33, -14.748], [-6.426, 8.363, -14.712], [-8.441, 6.644, -14.532], [0.511, 1.522, -13.972], [0.812, 4.904, -13.952], [-2.224, 2.479, -13.834], [-8.105, 10.494, -13.627], [-0.589, 8.262, -13.645], [-4.526, 10.037, -13.669], [-1.993, 5.544, -13.612], [-6.122, 4.917, -13.171], [-2.465, 8.034, -11.861], [-6.166, 7.532, -11.733], [-10.385, 7.532, -11.7], [-8.349, 5.768, -11.53], [-0.154, 5.775, -11.506], [-3.974, 5.657, -11.492], [-8.274, 11.716, -11.378], [-2.141, 1.425, -11.406], [-8.32, 10.302, -9.368], [-0.03, 4.453, -9.365], [-8.389, 4.515, -9.358], [-10.472, 9.003, -9.48], [-4.115, 4.502, -9.294], [-6.228, 8.931, -9.45], [-2.084, 9.114, -9.388], [-2.08, 3.066, -9.352], [-8.331, 11.701, -7.299], [0.005, 5.805, -7.291], [-8.378, 5.833, -7.27], [-4.162, 5.847, -7.241], [-10.452, 7.417, -7.356], [-2.07, 7.412, -7.362], [-6.267, 7.383, -7.331], [-2.076, 1.455, -7.296], [-8.351, 4.429, -5.22], [-6.264, 8.96, -5.22], [-4.176, 4.429, -5.22], [-6.264, 3.055, -5.22], [-8.351, 10.334, -5.22], [2.088, 3.055, -5.22], [0.0, 4.429, -5.22], [-2.088, 3.055, -5.22], [-8.351, 5.803, -3.132], [-6.264, 7.381, -3.132], [-4.176, 5.803, -3.132], [-2.088, 7.381, -3.132], [-8.351, 11.708, -3.132], [-10.439, 7.381, -3.132], [0.0, 5.803, -3.132], [-2.088, 1.476, -3.132], [-8.351, 4.429, -1.044], [-6.264, 8.96, -1.044], [-4.176, 4.429, -1.044], [-6.264, 3.055, -1.044], [-8.351, 10.334, -1.044], [2.088, 3.055, -1.044], [0.0, 4.429, -1.044], [-2.088, 3.055, -1.044], [-8.351, 5.803, 1.044], [-6.264, 7.381, 1.044], [-4.176, 5.803, 1.044], [-2.088, 7.381, 1.044], [-8.351, 11.708, 1.044], [-10.439, 7.381, 1.044], [0.0, 5.803, 1.044], [-2.088, 1.476, 1.044], [-8.351, 4.429, 3.132], [-6.264, 8.96, 3.132], [-4.176, 4.429, 3.132], [-6.264, 3.055, 3.132], [-8.351, 10.334, 3.132], [2.088, 3.055, 3.132], [0.0, 4.429, 3.132], [-2.088, 3.055, 3.132], [-8.351, 5.803, 5.22], [-6.264, 7.381, 5.22], [-4.176, 5.803, 5.22], [-2.088, 7.381, 5.22], [-8.351, 11.708, 5.22], [-10.439, 7.381, 5.22], [0.0, 5.803, 5.22], [-2.088, 1.476, 5.22], [-0.094, 4.236, 7.199], [-8.387, 4.373, 7.148], [-4.207, 4.541, 7.303], [-8.359, 10.348, 7.274], [-6.32, 8.987, 7.227], [-2.091, 9.02, 7.272], [-10.456, 8.777, 7.476], [-2.575, 2.361, 7.838], [0.841, 5.791, 8.799], [-4.512, 6.181, 9.15], [-1.956, 4.602, 9.421], [-8.348, 5.475, 9.282], [-6.737, 7.59, 9.437], [-2.363, 7.749, 9.527], [-7.342, 10.867, 9.59], [-10.468, 7.508, 9.666], [2.617, 4.219, 10.355], [-0.873, 1.992, 10.48], [0.286, 7.781, 10.713], [-4.182, 4.533, 11.087], [-6.727, 3.73, 11.906], [-0.11, 5.252, 11.532], [-9.599, 5.695, 11.637], [-7.737, 8.967, 12.052], [-4.477, 6.645, 12.729], [-7.308, 6.359, 12.852], [-5.098, 9.074, 12.099], [1.28, 2.668, 12.493], [2.293, 6.037, 12.671], [-1.878, 3.677, 12.743], [-1.462, 6.911, 13.108], [-11.758, 5.781, 13.161], [-4.544, 3.708, 13.709], [0.804, 7.549, 14.304], [-2.532, 8.615, 14.723], [0.232, 4.674, 14.467], [-9.302, 9.846, 14.396], [-9.541, 6.912, 14.298], [-0.515, 1.806, 14.536], [-2.923, 5.449, 14.765], [-5.478, 9.144, 14.58], [-5.924, 5.629, 14.82], [-7.571, 7.918, 15.838], [-8.099, 4.68, 16.146], [-4.343, 7.277, 16.324], [1.579, 2.746, 16.09], [-7.182, 11.242, 15.905], [-1.695, 3.375, 16.318], [2.098, 5.996, 16.249], [-4.777, 3.921, 16.56], [-1.04, 6.664, 16.348], [-8.941, 9.865, 18.114], [-9.497, 6.668, 18.08], [-5.867, 9.302, 18.139], [0.333, 4.618, 18.326], [-0.127, 1.347, 18.2], [-2.93, 5.352, 18.405], [-3.401, 1.988, 18.506], [-6.325, 6.037, 18.223], [-2.6, 8.625, 18.388], [2.289, 5.864, 19.892], [1.738, 2.652, 19.971], [-7.152, 11.274, 20.016], [-1.083, 6.559, 20.135], [-1.493, 3.353, 20.003], [-4.482, 7.242, 19.979], [-4.892, 4.088, 19.969], [-7.691, 7.935, 20.019], [-8.223, 4.799, 19.916], [-9.016, 9.94, 21.709], [-9.493, 6.642, 21.725], [-5.786, 9.257, 21.628], [0.332, 4.645, 21.734], [-0.235, 1.38, 21.729], [-2.996, 5.241, 21.752], [-3.372, 2.015, 21.816], [-6.277, 5.949, 21.735], [-2.5, 8.57, 21.682], [2.102, 5.888, 24.012], [1.656, 2.666, 23.716], [-7.149, 11.283, 23.755], [-1.12, 6.59, 23.713], [-1.527, 3.346, 23.94], [-4.397, 7.297, 23.727], [-4.833, 3.982, 23.859], [-7.65, 8.032, 23.776], [-8.093, 4.535, 23.736]]}, "structure_relaxed_in_r2scan": {"lattice_angstrom": [[4.176, 5.905, 0.0], [-12.527, 5.905, 0.0], [-3.862, 3.772, 42.813]], "species": ["Pd", "Pd", "Pd", "Pd", "Pd", "Pd", "Pd", "Pd", "Pd", "Zr", "Zr", "Zr", "Zr", "Zr", "Zr", "Zr", "Zr", "As", "Zr", "As", "Ga", "As", "Ga", "As", "Ga", "Ga", "Zr", "Zr", "Sb", "Sb", "Sb", "Ga", "Ga", "Ga", "Ga", "Sb", "As", "As", "As", "Ga", "As", "Ga", "Ga", "Ga", "Ga", "Ga", "Ga", "Ga", "Sb", "Sb", "Sb", "Sb", "As", "Ga", "As", "Ga", "As", "Ga", "As", "Ga", "Ga", "Sb", "Ga", "Sb", "Ga", "Sb", "Ga", "Sb", "As", "Ga", "As", "Ga", "As", "Ga", "As", "Ga", "Ga", "Sb", "Ga", "Sb", "Ga", "Sb", "Ga", "Sb", "As", "Ga", "As", "Ga", "As", "Ga", "As", "Ga", "Ga", "Sb", "Ga", "Sb", "Ga", "Sb", "Ga", "Sb", "As", "As", "As", "As", "Ga", "Ga", "Ga", "Ga", "Ga", "Ga", "Zr", "Ga", "Sb", "Sb", "Ga", "Ga", "Sb", "Sb", "Zr", "As", "Zr", "As", "Zr", "Zr", "Zr", "As", "As", "Zr", "Zr", "Zr", "Ga", "As", "Ga", "Pd", "Pd", "Pd", "Pd", "Pd", "Pd", "Pd", "Pd", "Pd", "Zr", "Zr", "Zr", "Zr", "Zr", "Zr", "Zr", "Zr", "Zr", "Zr", "Zr", "Zr", "Zr", "Zr", "Zr", "Zr", "Zr", "Zr", "Pd", "Pd", "Pd", "Pd", "Pd", "Pd", "Pd", "Pd", "Pd", "Zr", "Zr", "Zr", "Zr", "Zr", "Zr", "Zr", "Zr", "Zr", "Zr", "Zr", "Zr", "Zr", "Zr", "Zr", "Zr", "Zr", "Zr"], "cartesian_positions_angstrom": [[-1.382, 8.701, -17.579], [-2.422, 2.12, -17.604], [1.576, 4.682, -17.44], [-7.992, 9.99, -17.338], [-11.568, 7.642, -17.379], [-2.168, 5.756, -16.996], [-4.925, 6.483, -17.258], [-4.998, 9.541, -17.055], [-8.582, 6.986, -17.476], [-6.863, 5.118, -15.928], [0.042, 6.633, -15.776], [-10.648, 5.632, -15.633], [-0.669, 3.512, -15.879], [-3.882, 3.857, -15.628], [3.016, 6.206, -15.498], [-2.899, 8.234, -15.236], [-9.798, 9.122, -15.192], [-4.584, 6.31, -14.727], [-6.37, 8.441, -14.712], [-8.472, 6.895, -14.905], [0.573, 1.906, -13.936], [0.765, 4.811, -13.905], [-2.208, 2.509, -13.796], [-8.061, 10.512, -13.641], [-0.579, 8.121, -13.575], [-4.415, 10.087, -13.618], [-2.054, 5.567, -13.581], [-5.956, 4.855, -13.021], [-2.622, 8.129, -11.908], [-6.175, 7.543, -11.744], [-10.458, 7.464, -11.662], [-8.358, 5.792, -11.57], [-0.168, 5.682, -11.515], [-3.884, 5.695, -11.383], [-8.299, 11.646, -11.38], [-2.164, 1.346, -11.412], [-8.341, 10.253, -9.354], [-0.024, 4.416, -9.344], [-8.401, 4.55, -9.372], [-10.477, 8.957, -9.463], [-4.098, 4.494, -9.246], [-6.225, 8.93, -9.459], [-2.099, 9.156, -9.407], [-2.074, 3.022, -9.371], [-8.339, 11.679, -7.304], [0.001, 5.792, -7.292], [-8.37, 5.835, -7.263], [-4.15, 5.86, -7.213], [-10.457, 7.395, -7.341], [-2.061, 7.427, -7.382], [-6.258, 7.388, -7.333], [-2.078, 1.444, -7.294], [-8.351, 4.429, -5.22], [-6.264, 8.96, -5.22], [-4.176, 4.429, -5.22], [-6.264, 3.055, -5.22], [-8.351, 10.334, -5.22], [2.088, 3.055, -5.22], [0.0, 4.429, -5.22], [-2.088, 3.055, -5.22], [-8.351, 5.803, -3.132], [-6.264, 7.381, -3.132], [-4.176, 5.803, -3.132], [-2.088, 7.381, -3.132], [-8.351, 11.708, -3.132], [-10.439, 7.381, -3.132], [0.0, 5.803, -3.132], [-2.088, 1.476, -3.132], [-8.351, 4.429, -1.044], [-6.264, 8.96, -1.044], [-4.176, 4.429, -1.044], [-6.264, 3.055, -1.044], [-8.351, 10.334, -1.044], [2.088, 3.055, -1.044], [0.0, 4.429, -1.044], [-2.088, 3.055, -1.044], [-8.351, 5.803, 1.044], [-6.264, 7.381, 1.044], [-4.176, 5.803, 1.044], [-2.088, 7.381, 1.044], [-8.351, 11.708, 1.044], [-10.439, 7.381, 1.044], [0.0, 5.803, 1.044], [-2.088, 1.476, 1.044], [-8.351, 4.429, 3.132], [-6.264, 8.96, 3.132], [-4.176, 4.429, 3.132], [-6.264, 3.055, 3.132], [-8.351, 10.334, 3.132], [2.088, 3.055, 3.132], [0.0, 4.429, 3.132], [-2.088, 3.055, 3.132], [-8.351, 5.803, 5.22], [-6.264, 7.381, 5.22], [-4.176, 5.803, 5.22], [-2.088, 7.381, 5.22], [-8.351, 11.708, 5.22], [-10.439, 7.381, 5.22], [0.0, 5.803, 5.22], [-2.088, 1.476, 5.22], [-0.087, 4.228, 7.224], [-8.396, 4.372, 7.139], [-4.206, 4.508, 7.273], [-8.342, 10.327, 7.293], [-6.312, 8.952, 7.242], [-2.112, 9.014, 7.276], [-10.451, 8.752, 7.499], [-2.571, 2.36, 7.833], [0.874, 5.776, 8.824], [-4.457, 6.166, 9.07], [-1.903, 4.602, 9.45], [-8.392, 5.517, 9.25], [-6.667, 7.56, 9.478], [-2.373, 7.754, 9.557], [-7.269, 10.726, 9.626], [-10.559, 7.519, 9.703], [2.638, 4.187, 10.407], [-0.865, 1.986, 10.489], [0.312, 7.755, 10.684], [-4.117, 4.477, 11.024], [-6.645, 3.741, 11.896], [-0.064, 5.258, 11.593], [-9.555, 5.758, 11.657], [-7.646, 9.01, 12.052], [-4.554, 6.636, 12.512], [-7.242, 6.382, 12.757], [-5.013, 9.152, 12.201], [1.267, 2.64, 12.541], [2.347, 6.047, 12.718], [-1.852, 3.685, 12.743], [-1.471, 7.017, 13.062], [-11.73, 5.8, 13.126], [-4.519, 3.779, 13.689], [0.782, 7.574, 14.297], [-2.484, 8.68, 14.796], [0.27, 4.715, 14.477], [-9.277, 9.86, 14.429], [-9.509, 6.912, 14.373], [-0.498, 1.836, 14.614], [-2.92, 5.546, 14.708], [-5.489, 9.203, 14.647], [-5.938, 5.731, 14.81], [-7.575, 7.978, 15.886], [-8.072, 4.736, 16.17], [-4.33, 7.334, 16.3], [1.604, 2.791, 16.126], [-7.206, 11.287, 15.888], [-1.668, 3.414, 16.336], [2.084, 6.025, 16.256], [-4.761, 3.996, 16.532], [-1.027, 6.7, 16.335], [-8.93, 9.917, 18.126], [-9.499, 6.692, 18.088], [-5.849, 9.366, 18.112], [0.316, 4.656, 18.362], [-0.139, 1.359, 18.208], [-2.926, 5.418, 18.383], [-3.4, 2.045, 18.513], [-6.291, 6.118, 18.244], [-2.592, 8.683, 18.362], [2.258, 5.888, 19.922], [1.754, 2.665, 19.895], [-7.163, 11.322, 20.094], [-1.102, 6.62, 20.104], [-1.511, 3.406, 20.053], [-4.441, 7.286, 20.014], [-4.879, 4.13, 19.954], [-7.674, 7.986, 20.028], [-8.168, 4.841, 19.891], [-9.03, 9.943, 21.708], [-9.477, 6.711, 21.746], [-5.774, 9.308, 21.545], [0.339, 4.676, 21.793], [-0.184, 1.438, 21.708], [-2.992, 5.319, 21.694], [-3.402, 2.052, 21.747], [-6.281, 5.996, 21.725], [-2.5, 8.659, 21.653], [2.18, 6.02, 23.918], [1.663, 2.726, 23.861], [-7.154, 11.285, 23.699], [-1.132, 6.675, 23.67], [-1.599, 3.378, 23.812], [-4.384, 7.357, 23.659], [-4.781, 4.036, 23.795], [-7.554, 8.052, 23.796], [-8.159, 4.588, 23.746]]}}, {"contact_face": "(101)", "contact_strains_percent": [4.4, 0.2], "area_angstrom2": 98.6, "formula": "As28Ga51Pd20Sb24Zr42", "electron_barrier_eV": 0.06, "hole_barrier_eV": 0.35, "interface_energy_J_per_m2": -0.12, "rough_electron_barriers_at_the_semiconductors_upper_and_lower_faces_from_the_field_in_its_middle_eV": [0.14, -0.01], "depth_of_the_deepest_atom_whose_bonding_differs_from_the_bulks_angstrom": 4.0, "k_mesh": [4, 4, 1], "largest_force_eV_per_angstrom": 0.074, "relaxation_settled": true, "thickest_mixed_layer_angstrom": 3.6, "contact_atoms": 62, "contact_atoms_over_3.6_angstrom_from_the_semiconductors": 22, "structure_from_the_learned_potential": {"lattice_angstrom": [[8.351, 5.905, 0.0], [-8.351, 5.905, 0.0], [-0.615, 0.674, 38.505]], "species": ["Zr", "Zr", "Zr", "Zr", "Zr", "Zr", "Zr", "Zr", "Zr", "Zr", "Pd", "Pd", "Pd", "Pd", "As", "Pd", "Ga", "Ga", "Zr", "Zr", "Zr", "Ga", "Ga", "Zr", "Ga", "Zr", "As", "As", "As", "Zr", "Zr", "Sb", "Sb", "Sb", "Sb", "Ga", "Ga", "Ga", "As", "As", "Ga", "As", "Ga", "Ga", "As", "Ga", "Ga", "Ga", "Ga", "Ga", "Sb", "Sb", "Sb", "Sb", "As", "Ga", "As", "Ga", "As", "Ga", "As", "Ga", "Ga", "Sb", "Ga", "Sb", "Ga", "Sb", "Ga", "Sb", "As", "Ga", "As", "Ga", "As", "Ga", "As", "Ga", "Ga", "Sb", "Ga", "Sb", "Ga", "Sb", "Ga", "Sb", "As", "Ga", "As", "Ga", "As", "Ga", "As", "Ga", "Ga", "Sb", "Ga", "Sb", "Ga", "Sb", "Ga", "Sb", "As", "As", "As", "Ga", "Ga", "Ga", "As", "Ga", "Ga", "Ga", "Ga", "Ga", "Sb", "Sb", "Sb", "Zr", "Sb", "As", "Ga", "Zr", "Ga", "Zr", "Ga", "Pd", "Zr", "Zr", "As", "As", "Pd", "Pd", "Pd", "Pd", "As", "Zr", "Zr", "Zr", "Zr", "Zr", "Zr", "Zr", "Zr", "Zr", "Zr", "Pd", "Pd", "Pd", "Pd", "Pd", "Zr", "Zr", "Zr", "Zr", "Zr", "Zr", "Zr", "Zr", "Zr", "Zr", "Pd", "Pd", "Pd", "Pd", "Pd"], "cartesian_positions_angstrom": [[-5.974, 5.622, -18.139], [-2.567, 5.598, -17.921], [-1.015, 11.367, -17.853], [4.195, 5.485, -17.9], [1.048, 5.477, -17.849], [0.671, 2.058, -17.158], [-2.513, 2.387, -17.19], [-0.737, 7.885, -17.011], [2.563, 8.055, -16.904], [-4.41, 8.006, -16.927], [0.889, 10.283, -16.296], [-4.524, 4.601, -16.181], [-0.693, 4.528, -16.048], [-2.589, 9.664, -15.912], [5.7, 6.241, -15.553], [3.313, 5.346, -15.225], [1.574, 3.557, -15.12], [-2.669, 3.75, -14.736], [-6.118, 6.56, -14.672], [0.986, 6.602, -14.584], [-2.521, 6.636, -14.544], [-0.686, 8.869, -14.382], [2.048, 9.35, -14.322], [-0.719, 1.878, -14.232], [-4.431, 8.83, -14.045], [4.134, 7.633, -13.682], [0.156, 11.072, -13.418], [-0.578, 4.676, -13.443], [-4.354, 4.738, -13.246], [5.774, 4.829, -13.254], [1.927, 4.436, -12.352], [-2.33, 8.004, -11.894], [1.876, 7.378, -11.7], [-6.441, 7.481, -11.612], [6.226, 7.554, -11.557], [4.099, 5.859, -11.268], [-4.174, 6.128, -11.19], [-0.11, 11.763, -11.073], [0.03, 4.625, -9.605], [-4.157, 4.471, -9.354], [2.099, 8.942, -9.494], [4.158, 4.473, -9.244], [-2.112, 8.959, -9.406], [-1.982, 3.209, -9.377], [-0.014, 10.271, -9.202], [1.994, 3.172, -9.35], [0.034, 5.758, -7.372], [-4.186, 5.798, -7.271], [4.166, 5.871, -7.216], [-0.006, 11.75, -7.226], [6.267, 7.424, -7.345], [2.078, 7.408, -7.348], [-2.08, 7.342, -7.34], [-6.259, 7.393, -7.337], [-4.176, 4.429, -5.22], [2.088, 8.96, -5.22], [0.0, 10.334, -5.22], [-2.088, 8.96, -5.22], [0.0, 4.429, -5.22], [-2.088, 3.055, -5.22], [4.176, 4.429, -5.22], [2.088, 3.055, -5.22], [-4.176, 5.803, -3.132], [2.088, 7.381, -3.132], [0.0, 11.708, -3.132], [-2.088, 7.381, -3.132], [0.0, 5.803, -3.132], [6.264, 7.381, -3.132], [4.176, 5.803, -3.132], [-6.264, 7.381, -3.132], [-4.176, 4.429, -1.044], [2.088, 8.96, -1.044], [0.0, 10.334, -1.044], [-2.088, 8.96, -1.044], [0.0, 4.429, -1.044], [-2.088, 3.055, -1.044], [4.176, 4.429, -1.044], [2.088, 3.055, -1.044], [-4.176, 5.803, 1.044], [2.088, 7.381, 1.044], [0.0, 11.708, 1.044], [-2.088, 7.381, 1.044], [0.0, 5.803, 1.044], [6.264, 7.381, 1.044], [4.176, 5.803, 1.044], [-6.264, 7.381, 1.044], [-4.176, 4.429, 3.132], [2.088, 8.96, 3.132], [0.0, 10.334, 3.132], [-2.088, 8.96, 3.132], [0.0, 4.429, 3.132], [-2.088, 3.055, 3.132], [4.176, 4.429, 3.132], [2.088, 3.055, 3.132], [-4.176, 5.803, 5.22], [2.088, 7.381, 5.22], [0.0, 11.708, 5.22], [-2.088, 7.381, 5.22], [0.0, 5.803, 5.22], [6.264, 7.381, 5.22], [4.176, 5.803, 5.22], [-6.264, 7.381, 5.22], [-4.117, 4.333, 7.222], [0.121, 10.42, 7.283], [4.098, 4.541, 7.305], [2.129, 8.956, 7.278], [-1.957, 3.058, 7.307], [2.049, 3.101, 7.362], [-0.03, 4.612, 7.482], [-2.054, 7.043, 7.883], [-2.062, 9.472, 7.942], [4.031, 5.92, 9.326], [0.264, 11.69, 9.333], [-3.603, 5.453, 9.336], [6.294, 7.343, 9.407], [-5.836, 7.348, 9.492], [1.811, 7.576, 9.502], [-0.799, 6.107, 10.05], [-1.59, 8.874, 10.756], [0.282, 3.993, 11.102], [4.479, 4.206, 11.192], [-2.531, 3.565, 11.361], [2.801, 9.304, 11.411], [0.034, 1.302, 11.703], [0.448, 10.396, 11.61], [2.465, 2.973, 11.718], [2.337, 5.964, 11.841], [-4.616, 6.08, 11.942], [-1.929, 5.875, 12.645], [4.95, 6.084, 12.851], [0.579, 8.03, 13.178], [-3.087, 8.164, 13.207], [3.54, 8.142, 13.515], [-1.815, 2.028, 13.545], [1.898, 1.595, 13.63], [0.155, 4.23, 13.846], [-1.438, 10.373, 13.919], [1.854, 10.43, 14.056], [3.479, 4.124, 14.257], [-3.233, 4.326, 14.441], [-1.382, 6.87, 15.173], [1.857, 6.692, 15.211], [0.042, 0.887, 15.382], [-4.648, 6.84, 15.403], [5.109, 6.738, 15.537], [1.713, 3.165, 16.277], [-2.908, 9.12, 16.01], [-1.378, 3.22, 16.174], [0.176, 9.17, 15.985], [3.344, 9.032, 16.301], [-6.518, 5.242, 17.346], [-3.109, 5.191, 17.493], [6.833, 5.084, 17.508], [0.196, 5.213, 17.328], [3.526, 5.12, 17.48], [1.876, 7.714, 18.367], [5.178, 7.716, 18.424], [-1.428, 7.702, 18.349], [0.026, 1.809, 18.33], [-4.79, 7.778, 18.334], [1.798, 3.89, 19.378], [5.156, 3.871, 19.687], [-1.349, 4.334, 19.509], [0.259, 9.896, 19.484], [-5.008, 4.041, 19.428]]}, "structure_relaxed_in_r2scan": {"lattice_angstrom": [[8.351, 5.905, 0.0], [-8.351, 5.905, 0.0], [-0.639, 0.671, 38.48]], "species": ["Zr", "Zr", "Zr", "Zr", "Zr", "Zr", "Zr", "Zr", "Zr", "Zr", "Pd", "Pd", "Pd", "Pd", "As", "Pd", "Ga", "Ga", "Zr", "Zr", "Zr", "Ga", "Ga", "Zr", "Ga", "Zr", "As", "As", "As", "Zr", "Zr", "Sb", "Sb", "Sb", "Sb", "Ga", "Ga", "Ga", "As", "As", "Ga", "As", "Ga", "Ga", "As", "Ga", "Ga", "Ga", "Ga", "Ga", "Sb", "Sb", "Sb", "Sb", "As", "Ga", "As", "Ga", "As", "Ga", "As", "Ga", "Ga", "Sb", "Ga", "Sb", "Ga", "Sb", "Ga", "Sb", "As", "Ga", "As", "Ga", "As", "Ga", "As", "Ga", "Ga", "Sb", "Ga", "Sb", "Ga", "Sb", "Ga", "Sb", "As", "Ga", "As", "Ga", "As", "Ga", "As", "Ga", "Ga", "Sb", "Ga", "Sb", "Ga", "Sb", "Ga", "Sb", "As", "As", "As", "Ga", "Ga", "Ga", "As", "Ga", "Ga", "Ga", "Ga", "Ga", "Sb", "Sb", "Sb", "Zr", "Sb", "As", "Ga", "Zr", "Ga", "Zr", "Ga", "Pd", "Zr", "Zr", "As", "As", "Pd", "Pd", "Pd", "Pd", "As", "Zr", "Zr", "Zr", "Zr", "Zr", "Zr", "Zr", "Zr", "Zr", "Zr", "Pd", "Pd", "Pd", "Pd", "Pd", "Zr", "Zr", "Zr", "Zr", "Zr", "Zr", "Zr", "Zr", "Zr", "Zr", "Pd", "Pd", "Pd", "Pd", "Pd"], "cartesian_positions_angstrom": [[-5.973, 5.56, -18.116], [-2.561, 5.573, -17.89], [-0.996, 11.254, -17.892], [4.225, 5.468, -17.909], [1.061, 5.521, -17.865], [0.646, 1.984, -17.104], [-2.422, 2.285, -17.325], [-0.76, 7.852, -16.975], [2.608, 8.067, -16.888], [-4.399, 7.95, -16.871], [0.882, 10.204, -16.269], [-4.532, 4.668, -16.09], [-0.673, 4.559, -16.038], [-2.575, 9.626, -15.854], [5.793, 6.207, -15.568], [3.368, 5.345, -15.286], [1.609, 3.572, -15.154], [-2.656, 3.639, -14.854], [-6.131, 6.553, -14.617], [1.026, 6.6, -14.585], [-2.519, 6.58, -14.542], [-0.672, 8.836, -14.316], [2.036, 9.32, -14.239], [-0.701, 1.909, -14.145], [-4.446, 8.825, -14.024], [4.137, 7.574, -13.705], [0.147, 11.069, -13.385], [-0.62, 4.685, -13.429], [-4.302, 4.682, -13.271], [5.782, 4.824, -13.223], [1.949, 4.486, -12.424], [-2.27, 7.973, -11.883], [1.809, 7.393, -11.729], [-6.48, 7.529, -11.604], [6.201, 7.547, -11.539], [4.05, 5.904, -11.264], [-4.188, 6.156, -11.236], [-0.124, 11.766, -11.035], [0.027, 4.652, -9.595], [-4.17, 4.484, -9.372], [2.104, 8.942, -9.526], [4.142, 4.485, -9.257], [-2.132, 8.991, -9.411], [-1.988, 3.234, -9.39], [-0.007, 10.262, -9.176], [1.982, 3.18, -9.351], [0.025, 5.762, -7.367], [-4.189, 5.8, -7.275], [4.167, 5.872, -7.221], [-0.014, 11.759, -7.219], [6.262, 7.44, -7.357], [2.076, 7.414, -7.358], [-2.085, 7.351, -7.344], [-6.262, 7.397, -7.336], [-4.176, 4.429, -5.22], [2.088, 8.96, -5.22], [0.0, 10.334, -5.22], [-2.088, 8.96, -5.22], [0.0, 4.429, -5.22], [-2.088, 3.055, -5.22], [4.176, 4.429, -5.22], [2.088, 3.055, -5.22], [-4.176, 5.803, -3.132], [2.088, 7.381, -3.132], [0.0, 11.708, -3.132], [-2.088, 7.381, -3.132], [0.0, 5.803, -3.132], [6.264, 7.381, -3.132], [4.176, 5.803, -3.132], [-6.264, 7.381, -3.132], [-4.176, 4.429, -1.044], [2.088, 8.96, -1.044], [0.0, 10.334, -1.044], [-2.088, 8.96, -1.044], [0.0, 4.429, -1.044], [-2.088, 3.055, -1.044], [4.176, 4.429, -1.044], [2.088, 3.055, -1.044], [-4.176, 5.803, 1.044], [2.088, 7.381, 1.044], [0.0, 11.708, 1.044], [-2.088, 7.381, 1.044], [0.0, 5.803, 1.044], [6.264, 7.381, 1.044], [4.176, 5.803, 1.044], [-6.264, 7.381, 1.044], [-4.176, 4.429, 3.132], [2.088, 8.96, 3.132], [0.0, 10.334, 3.132], [-2.088, 8.96, 3.132], [0.0, 4.429, 3.132], [-2.088, 3.055, 3.132], [4.176, 4.429, 3.132], [2.088, 3.055, 3.132], [-4.176, 5.803, 5.22], [2.088, 7.381, 5.22], [0.0, 11.708, 5.22], [-2.088, 7.381, 5.22], [0.0, 5.803, 5.22], [6.264, 7.381, 5.22], [4.176, 5.803, 5.22], [-6.264, 7.381, 5.22], [-4.124, 4.323, 7.217], [0.111, 10.432, 7.296], [4.056, 4.579, 7.327], [2.119, 8.956, 7.295], [-1.953, 3.058, 7.312], [2.03, 3.109, 7.363], [-0.033, 4.618, 7.48], [-2.001, 7.051, 7.857], [-2.102, 9.478, 7.92], [4.036, 5.923, 9.396], [0.246, 11.729, 9.34], [-3.654, 5.424, 9.348], [6.297, 7.361, 9.43], [-5.866, 7.366, 9.48], [1.802, 7.608, 9.549], [-0.804, 6.12, 10.039], [-1.591, 8.858, 10.781], [0.323, 4.053, 11.118], [4.506, 4.16, 11.292], [-2.433, 3.637, 11.352], [2.82, 9.42, 11.361], [0.069, 1.307, 11.764], [0.434, 10.39, 11.581], [2.442, 2.97, 11.69], [2.348, 5.952, 11.875], [-4.525, 6.205, 11.956], [-1.847, 5.912, 12.677], [4.947, 6.122, 12.879], [0.491, 7.949, 13.176], [-2.884, 8.193, 13.245], [3.57, 8.207, 13.414], [-1.796, 2.099, 13.545], [1.955, 1.585, 13.668], [0.161, 4.272, 13.883], [-1.41, 10.463, 13.949], [1.865, 10.499, 14.013], [3.528, 4.075, 14.242], [-3.214, 4.36, 14.413], [-1.337, 6.886, 15.274], [1.899, 6.705, 15.219], [0.032, 0.931, 15.407], [-4.582, 6.84, 15.462], [5.106, 6.757, 15.551], [1.679, 3.177, 16.201], [-2.84, 9.169, 16.01], [-1.382, 3.276, 16.192], [0.208, 9.278, 15.932], [3.313, 9.124, 16.191], [-6.517, 5.249, 17.366], [-3.121, 5.1, 17.532], [6.882, 5.037, 17.508], [0.237, 5.187, 17.368], [3.566, 5.024, 17.474], [1.92, 7.682, 18.29], [5.196, 7.64, 18.37], [-1.444, 7.65, 18.344], [0.001, 1.83, 18.36], [-4.808, 7.749, 18.35], [1.844, 3.83, 19.468], [5.105, 3.745, 19.732], [-1.291, 4.4, 19.517], [0.281, 9.704, 19.514], [-5.066, 3.984, 19.432]]}}, {"contact_face": "(110)", "contact_strains_percent": [0.4, -3.6], "area_angstrom2": 74.0, "formula": "As20Ga37Pd16Sb18Zr34", "electron_barrier_eV": 0.1, "hole_barrier_eV": 0.31, "interface_energy_J_per_m2": -0.08, "k_mesh": [4, 2, 1], "largest_force_eV_per_angstrom": 0.077, "relaxation_settled": true, "thickest_mixed_layer_angstrom": 2.6, "contact_atoms": 50, "contact_atoms_over_3.6_angstrom_from_the_semiconductors": 19, "structure_from_the_learned_potential": {"lattice_angstrom": [[0.0, 5.905, 0.0], [-12.527, 0.0, 0.0], [1.056, -1.775, 38.552]], "species": ["Pd", "Pd", "Pd", "Zr", "Zr", "Zr", "Zr", "Zr", "Zr", "Pd", "Pd", "As", "Zr", "Ga", "Zr", "Ga", "As", "Zr", "Sb", "Zr", "Zr", "Zr", "Ga", "Sb", "Ga", "Sb", "As", "As", "As", "Ga", "Ga", "Ga", "Ga", "Ga", "Ga", "Sb", "Sb", "Sb", "As", "Ga", "As", "Ga", "As", "Ga", "Ga", "Sb", "Ga", "Sb", "Ga", "Sb", "As", "Ga", "As", "Ga", "As", "Ga", "Ga", "Sb", "Ga", "Sb", "Ga", "Sb", "As", "Ga", "As", "Ga", "As", "Ga", "Ga", "Sb", "Ga", "Sb", "Ga", "Sb", "As", "As", "As", "Ga", "Ga", "Ga", "Ga", "Ga", "Sb", "Ga", "Sb", "Sb", "Pd", "As", "Ga", "Zr", "Zr", "Zr", "Zr", "Pd", "As", "As", "Ga", "Ga", "Zr", "Zr", "Pd", "Zr", "Zr", "Zr", "Zr", "Pd", "Pd", "Zr", "Zr", "Zr", "Zr", "Zr", "Zr", "Pd", "Pd", "Pd", "Zr", "Zr", "Zr", "Zr", "Zr", "Zr", "Pd", "Pd", "Pd"], "cartesian_positions_angstrom": [[-0.028, 3.646, -16.821], [-8.342, 1.65, -16.797], [-4.273, 5.529, -16.717], [-9.859, 4.126, -16.62], [-5.598, 2.233, -16.49], [-2.676, 3.042, -16.48], [-1.548, 6.088, -16.468], [-11.082, 1.146, -16.388], [-7.07, 5.024, -16.292], [-9.374, 5.624, -14.45], [-12.129, 5.189, -14.435], [-0.516, 1.662, -14.39], [-4.83, 4.347, -14.231], [-10.939, 3.115, -14.163], [-8.252, 2.265, -14.127], [-2.002, 4.436, -14.011], [-5.695, 1.471, -13.885], [-3.131, 1.588, -13.714], [-7.318, 4.857, -12.941], [-0.393, 5.938, -11.935], [-0.467, 3.052, -11.92], [-9.921, 4.566, -11.776], [-3.213, 4.539, -11.801], [-10.292, 1.605, -11.719], [-6.85, 2.336, -11.703], [-2.745, 1.358, -10.924], [-12.374, 4.571, -9.527], [-8.35, 4.538, -9.423], [-4.202, 4.484, -9.368], [-6.261, 3.091, -9.448], [-10.346, 3.053, -9.316], [-2.068, 3.253, -9.249], [-8.349, 5.786, -7.307], [-4.194, 5.854, -7.293], [-12.54, 5.801, -7.296], [-6.291, 1.504, -7.354], [-10.444, 1.443, -7.305], [-2.068, 1.495, -7.288], [-8.351, 4.429, -5.22], [-10.439, 3.055, -5.22], [-4.176, 4.429, -5.22], [-6.264, 3.055, -5.22], [-12.527, 4.429, -5.22], [-2.088, 3.055, -5.22], [-8.351, 5.803, -3.132], [-10.439, 1.476, -3.132], [-4.176, 5.803, -3.132], [-6.264, 1.476, -3.132], [-12.527, 5.803, -3.132], [-2.088, 1.476, -3.132], [-8.351, 4.429, -1.044], [-10.439, 3.055, -1.044], [-4.176, 4.429, -1.044], [-6.264, 3.055, -1.044], [-12.527, 4.429, -1.044], [-2.088, 3.055, -1.044], [-8.351, 5.803, 1.044], [-10.439, 1.476, 1.044], [-4.176, 5.803, 1.044], [-6.264, 1.476, 1.044], [-12.527, 5.803, 1.044], [-2.088, 1.476, 1.044], [-8.351, 4.429, 3.132], [-10.439, 3.055, 3.132], [-4.176, 4.429, 3.132], [-6.264, 3.055, 3.132], [-12.527, 4.429, 3.132], [-2.088, 3.055, 3.132], [-8.351, 5.803, 5.22], [-10.439, 1.476, 5.22], [-4.176, 5.803, 5.22], [-6.264, 1.476, 5.22], [-12.527, 5.803, 5.22], [-2.088, 1.476, 5.22], [-4.193, 4.415, 7.248], [-12.5, 4.464, 7.268], [-8.357, 4.41, 7.318], [-2.088, 3.109, 7.262], [-6.266, 3.02, 7.352], [-10.412, 3.017, 7.402], [-0.054, 6.089, 9.142], [-4.137, 5.574, 9.418], [-2.325, 1.657, 9.426], [-8.436, 5.548, 9.543], [-6.326, 1.37, 9.49], [-10.378, 1.617, 9.843], [-5.479, 3.685, 10.546], [-0.356, 4.204, 10.73], [-7.913, 3.922, 11.526], [-2.897, 3.632, 11.73], [-0.383, 1.549, 11.903], [-10.472, 5.19, 11.953], [-5.441, 6.102, 12.103], [-9.752, 2.378, 12.429], [-2.932, 0.868, 12.458], [-8.097, 0.439, 12.715], [-5.745, 3.243, 12.945], [-0.422, 4.513, 13.102], [-8.032, 4.21, 14.522], [-3.849, 2.234, 14.707], [-1.173, 2.714, 14.746], [-10.939, 3.331, 14.754], [-2.504, 5.361, 14.727], [-12.03, 0.356, 14.897], [-6.688, 1.419, 14.863], [-9.395, 0.852, 14.891], [-5.219, 4.83, 14.955], [-5.844, 3.28, 17.226], [-10.037, 5.166, 17.175], [-1.683, 1.269, 17.176], [-4.583, 0.437, 17.231], [-8.724, 2.406, 17.166], [-0.424, 4.315, 17.191], [-7.349, 5.669, 16.997], [-11.403, 1.836, 17.284], [-3.129, 3.782, 16.972], [-7.94, 4.214, 19.561], [-12.163, 0.23, 19.594], [-3.776, 2.282, 19.602], [-6.644, 1.424, 19.581], [-10.833, 3.421, 19.615], [-2.513, 5.36, 19.578], [-9.43, 0.805, 19.654], [-1.048, 2.812, 19.723], [-5.238, 4.75, 19.846]]}, "structure_relaxed_in_r2scan": {"lattice_angstrom": [[0.0, 5.905, 0.0], [-12.527, 0.0, 0.0], [1.157, -1.768, 38.491]], "species": ["Pd", "Pd", "Pd", "Zr", "Zr", "Zr", "Zr", "Zr", "Zr", "Pd", "Pd", "As", "Zr", "Ga", "Zr", "Ga", "As", "Zr", "Sb", "Zr", "Zr", "Zr", "Ga", "Sb", "Ga", "Sb", "As", "As", "As", "Ga", "Ga", "Ga", "Ga", "Ga", "Ga", "Sb", "Sb", "Sb", "As", "Ga", "As", "Ga", "As", "Ga", "Ga", "Sb", "Ga", "Sb", "Ga", "Sb", "As", "Ga", "As", "Ga", "As", "Ga", "Ga", "Sb", "Ga", "Sb", "Ga", "Sb", "As", "Ga", "As", "Ga", "As", "Ga", "Ga", "Sb", "Ga", "Sb", "Ga", "Sb", "As", "As", "As", "Ga", "Ga", "Ga", "Ga", "Ga", "Sb", "Ga", "Sb", "Sb", "Pd", "As", "Ga", "Zr", "Zr", "Zr", "Zr", "Pd", "As", "As", "Ga", "Ga", "Zr", "Zr", "Pd", "Zr", "Zr", "Zr", "Zr", "Pd", "Pd", "Zr", "Zr", "Zr", "Zr", "Zr", "Zr", "Pd", "Pd", "Pd", "Zr", "Zr", "Zr", "Zr", "Zr", "Zr", "Pd", "Pd", "Pd"], "cartesian_positions_angstrom": [[-0.182, 3.644, -16.77], [-8.432, 1.669, -16.733], [-4.436, 5.521, -16.703], [-9.982, 4.122, -16.479], [-5.691, 2.206, -16.438], [-2.817, 3.088, -16.487], [-1.713, 6.107, -16.433], [-11.196, 1.164, -16.297], [-7.151, 4.99, -16.202], [-9.436, 5.682, -14.378], [-12.209, 5.194, -14.464], [-0.694, 1.697, -14.374], [-4.894, 4.344, -14.175], [-11.1, 3.093, -14.07], [-8.39, 2.346, -14.137], [-2.068, 4.414, -14.006], [-5.918, 1.27, -13.874], [-3.315, 1.592, -13.727], [-7.373, 4.763, -12.839], [-0.497, 5.931, -11.928], [-0.596, 3.038, -11.907], [-10.006, 4.535, -11.784], [-3.182, 4.466, -11.694], [-10.32, 1.592, -11.727], [-5.393, 2.653, -11.785], [-2.885, 1.331, -10.885], [-12.279, 4.589, -9.579], [-8.313, 4.512, -9.457], [-4.157, 4.449, -9.219], [-6.258, 3.055, -9.525], [-10.286, 3.038, -9.301], [-2.006, 3.264, -9.255], [-8.314, 5.755, -7.326], [-4.175, 5.902, -7.257], [-12.516, 5.785, -7.304], [-6.284, 1.517, -7.378], [-10.415, 1.419, -7.299], [-2.028, 1.503, -7.295], [-8.351, 4.429, -5.22], [-10.439, 3.055, -5.22], [-4.176, 4.429, -5.22], [-6.264, 3.055, -5.22], [-12.527, 4.429, -5.22], [-2.088, 3.055, -5.22], [-8.351, 5.803, -3.132], [-10.439, 1.476, -3.132], [-4.176, 5.803, -3.132], [-6.264, 1.476, -3.132], [-12.527, 5.803, -3.132], [-2.088, 1.476, -3.132], [-8.351, 4.429, -1.044], [-10.439, 3.055, -1.044], [-4.176, 4.429, -1.044], [-6.264, 3.055, -1.044], [-12.527, 4.429, -1.044], [-2.088, 3.055, -1.044], [-8.351, 5.803, 1.044], [-10.439, 1.476, 1.044], [-4.176, 5.803, 1.044], [-6.264, 1.476, 1.044], [-12.527, 5.803, 1.044], [-2.088, 1.476, 1.044], [-8.351, 4.429, 3.132], [-10.439, 3.055, 3.132], [-4.176, 4.429, 3.132], [-6.264, 3.055, 3.132], [-12.527, 4.429, 3.132], [-2.088, 3.055, 3.132], [-8.351, 5.803, 5.22], [-10.439, 1.476, 5.22], [-4.176, 5.803, 5.22], [-6.264, 1.476, 5.22], [-12.527, 5.803, 5.22], [-2.088, 1.476, 5.22], [-4.187, 4.416, 7.242], [-12.497, 4.468, 7.265], [-8.35, 4.387, 7.293], [-2.079, 3.109, 7.269], [-6.25, 2.998, 7.38], [-10.407, 3.008, 7.409], [-0.12, 6.066, 9.156], [-4.096, 5.515, 9.458], [-2.349, 1.686, 9.442], [-8.419, 5.521, 9.507], [-6.312, 1.31, 9.494], [-10.384, 1.582, 9.825], [-5.475, 3.616, 10.531], [-0.303, 4.189, 10.756], [-7.852, 3.874, 11.482], [-2.832, 3.589, 11.744], [-0.269, 1.551, 11.87], [-10.416, 5.219, 12.0], [-5.31, 6.12, 12.108], [-9.715, 2.4, 12.397], [-2.789, 0.846, 12.529], [-7.982, 0.405, 12.604], [-5.709, 3.257, 12.969], [-0.357, 4.523, 13.139], [-8.027, 4.179, 14.513], [-3.894, 2.192, 14.764], [-1.283, 2.552, 14.452], [-10.949, 3.308, 14.802], [-2.451, 5.288, 14.786], [-12.036, 0.428, 14.966], [-6.788, 1.374, 14.849], [-9.451, 0.794, 14.69], [-5.185, 4.877, 14.951], [-5.927, 3.273, 17.192], [-10.012, 5.226, 17.162], [-1.712, 1.313, 17.161], [-4.633, 0.435, 17.232], [-8.801, 2.408, 17.167], [-0.445, 4.332, 17.153], [-7.33, 5.718, 17.096], [-11.494, 1.883, 17.458], [-3.225, 3.827, 17.074], [-7.976, 4.227, 19.601], [-12.178, 0.226, 19.58], [-3.803, 2.287, 19.584], [-6.69, 1.453, 19.597], [-10.845, 3.444, 19.655], [-2.536, 5.374, 19.555], [-9.472, 0.843, 19.69], [-1.031, 2.812, 19.634], [-5.282, 4.765, 19.775]]}}, {"contact_face": "(001)", "contact_strains_percent": [2.3, -3.6], "area_angstrom2": 98.6, "formula": "As24Ga46Pd27Sb25Zr55", "electron_barrier_eV": 0.04, "hole_barrier_eV": 0.37, "interface_energy_J_per_m2": -0.01, "rough_electron_barriers_at_the_semiconductors_upper_and_lower_faces_from_the_field_in_its_middle_eV": [0.28, -0.19], "k_mesh": [4, 4, 1], "largest_force_eV_per_angstrom": 0.075, "relaxation_settled": true, "thickest_mixed_layer_angstrom": 3.0, "contact_atoms": 82, "contact_atoms_over_3.6_angstrom_from_the_semiconductors": 53, "structure_from_the_learned_potential": {"lattice_angstrom": [[8.351, 5.905, 0.0], [-8.351, 5.905, 0.0], [-7.834, -0.869, 40.706]], "species": ["Pd", "Pd", "Pd", "Pd", "Pd", "Pd", "Pd", "Pd", "Pd", "Zr", "Zr", "Zr", "Zr", "Zr", "Zr", "Zr", "Zr", "Zr", "Ga", "Sb", "Ga", "Sb", "Ga", "Ga", "Sb", "Sb", "Sb", "Zr", "As", "As", "As", "As", "Ga", "Ga", "Ga", "Ga", "Ga", "Sb", "Ga", "Ga", "Ga", "Sb", "Sb", "Sb", "As", "Ga", "As", "Ga", "As", "Ga", "As", "Ga", "Ga", "Sb", "Ga", "Sb", "Ga", "Sb", "Ga", "Sb", "As", "Ga", "As", "Ga", "As", "Ga", "As", "Ga", "Ga", "Sb", "Ga", "Sb", "Ga", "Sb", "Ga", "Sb", "As", "Ga", "As", "Ga", "As", "Ga", "As", "Ga", "Ga", "Sb", "Ga", "Sb", "Ga", "Sb", "Ga", "Sb", "As", "As", "As", "Ga", "As", "Ga", "Ga", "Ga", "Ga", "Ga", "Sb", "Ga", "Ga", "Sb", "Zr", "Sb", "Sb", "As", "As", "As", "As", "Ga", "Zr", "Zr", "Zr", "Zr", "Zr", "Zr", "Zr", "Zr", "Ga", "Pd", "Pd", "Pd", "Pd", "Pd", "Pd", "Pd", "Pd", "Pd", "Zr", "Zr", "Zr", "Zr", "Zr", "Zr", "Zr", "Zr", "Zr", "Zr", "Zr", "Zr", "Zr", "Zr", "Zr", "Zr", "Zr", "Zr", "Pd", "Pd", "Pd", "Pd", "Pd", "Pd", "Pd", "Pd", "Pd", "Zr", "Zr", "Zr", "Zr", "Zr", "Zr", "Zr", "Zr", "Zr", "Zr", "Zr", "Zr", "Zr", "Zr", "Zr", "Zr", "Zr", "Zr"], "cartesian_positions_angstrom": [[-2.035, 2.647, -15.576], [-0.004, 5.518, -15.575], [1.867, 7.928, -15.595], [-2.556, 7.344, -15.562], [-0.834, 9.922, -15.549], [-7.44, 6.633, -15.548], [2.818, 3.4, -15.543], [4.584, 5.94, -15.542], [-4.563, 4.446, -15.5], [0.293, 3.077, -13.794], [2.212, 5.611, -13.765], [4.083, 8.084, -13.772], [-3.138, 9.571, -13.781], [6.885, 6.305, -13.752], [-2.247, 5.061, -13.762], [1.464, 10.212, -13.744], [-0.369, 7.734, -13.698], [-4.941, 6.878, -13.697], [-4.551, 4.464, -12.178], [2.74, 3.337, -12.105], [-0.841, 10.122, -11.961], [-7.557, 6.62, -11.946], [4.673, 5.692, -11.824], [-0.026, 5.388, -11.819], [-2.088, 2.712, -11.908], [1.884, 7.82, -11.756], [-2.457, 7.371, -11.647], [-5.107, 6.698, -10.556], [-0.136, 10.207, -9.436], [0.03, 4.622, -9.387], [-4.266, 4.39, -9.334], [4.314, 4.723, -9.349], [2.198, 3.411, -9.436], [-2.021, 3.211, -9.358], [1.975, 8.894, -9.345], [-2.224, 8.92, -9.296], [-0.045, 11.659, -7.379], [-6.279, 7.379, -7.498], [-4.22, 5.767, -7.255], [0.008, 5.846, -7.253], [4.243, 5.89, -7.214], [6.313, 7.449, -7.344], [-2.144, 7.32, -7.263], [2.099, 7.363, -7.267], [-4.176, 4.429, -5.22], [2.088, 8.96, -5.22], [0.0, 10.334, -5.22], [-2.088, 8.96, -5.22], [0.0, 4.429, -5.22], [-2.088, 3.055, -5.22], [4.176, 4.429, -5.22], [2.088, 3.055, -5.22], [-4.176, 5.803, -3.132], [2.088, 7.381, -3.132], [0.0, 11.708, -3.132], [-2.088, 7.381, -3.132], [0.0, 5.803, -3.132], [6.264, 7.381, -3.132], [4.176, 5.803, -3.132], [-6.264, 7.381, -3.132], [-4.176, 4.429, -1.044], [2.088, 8.96, -1.044], [0.0, 10.334, -1.044], [-2.088, 8.96, -1.044], [0.0, 4.429, -1.044], [-2.088, 3.055, -1.044], [4.176, 4.429, -1.044], [2.088, 3.055, -1.044], [-4.176, 5.803, 1.044], [2.088, 7.381, 1.044], [0.0, 11.708, 1.044], [-2.088, 7.381, 1.044], [0.0, 5.803, 1.044], [6.264, 7.381, 1.044], [4.176, 5.803, 1.044], [-6.264, 7.381, 1.044], [-4.176, 4.429, 3.132], [2.088, 8.96, 3.132], [0.0, 10.334, 3.132], [-2.088, 8.96, 3.132], [0.0, 4.429, 3.132], [-2.088, 3.055, 3.132], [4.176, 4.429, 3.132], [2.088, 3.055, 3.132], [-4.176, 5.803, 5.22], [2.088, 7.381, 5.22], [0.0, 11.708, 5.22], [-2.088, 7.381, 5.22], [0.0, 5.803, 5.22], [6.264, 7.381, 5.22], [4.176, 5.803, 5.22], [-6.264, 7.381, 5.22], [0.04, 10.351, 7.225], [-0.054, 4.286, 7.124], [4.183, 4.374, 7.241], [-2.242, 3.063, 7.336], [-4.26, 4.458, 7.412], [-2.063, 8.969, 7.37], [2.128, 3.003, 7.393], [2.021, 8.751, 7.549], [0.158, 6.323, 8.37], [0.204, 12.089, 8.959], [-2.083, 1.508, 9.515], [4.363, 5.521, 9.382], [-4.118, 5.408, 9.791], [-1.894, 7.526, 9.794], [1.112, 8.079, 10.177], [1.702, 5.23, 10.218], [2.34, 1.706, 9.766], [0.613, 10.549, 10.781], [3.604, 8.563, 10.624], [4.551, 4.04, 11.465], [-0.431, 3.36, 11.84], [5.88, 5.947, 12.252], [0.137, 0.775, 12.348], [-1.267, 9.338, 12.232], [-3.769, 7.127, 12.064], [3.136, 6.454, 12.379], [-5.654, 4.409, 12.458], [-0.576, 5.958, 12.221], [-2.836, 2.722, 12.356], [2.084, 3.364, 12.395], [1.007, 8.065, 13.177], [-5.82, 6.882, 13.99], [-3.26, 5.121, 14.004], [-1.543, 7.575, 14.313], [0.63, 10.49, 14.402], [4.366, 3.437, 14.159], [-0.435, 3.249, 14.363], [1.357, 5.633, 14.374], [3.43, 8.478, 14.467], [6.188, 6.639, 14.576], [1.996, 3.392, 15.85], [3.79, 6.044, 15.823], [-2.715, 2.915, 16.01], [-3.691, 7.306, 15.956], [-1.763, 10.014, 15.792], [0.165, 0.893, 15.914], [-0.909, 5.443, 15.964], [0.983, 8.055, 15.99], [-5.461, 4.81, 16.041], [-5.968, 7.102, 18.092], [4.273, 3.8, 17.936], [6.107, 6.388, 17.902], [-3.163, 5.117, 18.14], [-1.339, 7.759, 17.985], [0.493, 10.366, 17.99], [-0.35, 3.147, 18.003], [1.51, 5.732, 17.938], [3.332, 8.345, 17.992], [-5.562, 4.693, 19.714], [-3.607, 7.505, 19.76], [-1.838, 10.072, 19.733], [-2.692, 2.691, 19.677], [-0.722, 5.49, 19.696], [1.024, 8.032, 19.642], [-0.036, 0.829, 19.738], [1.975, 3.584, 19.757], [3.828, 6.066, 19.677], [-5.97, 7.081, 21.366], [4.256, 3.838, 21.469], [6.074, 6.414, 21.476], [-3.165, 5.071, 21.382], [-1.291, 7.734, 21.437], [0.511, 10.321, 21.424], [-0.383, 3.178, 21.396], [1.508, 5.814, 21.488], [3.317, 8.341, 21.458], [-5.51, 4.771, 23.436], [-3.668, 7.353, 23.396], [-1.782, 10.019, 23.536], [-2.695, 2.82, 23.497], [-0.87, 5.432, 23.495], [0.974, 8.085, 23.583], [0.105, 0.888, 23.4], [1.954, 3.478, 23.488], [3.822, 6.079, 23.651]]}, "structure_relaxed_in_r2scan": {"lattice_angstrom": [[8.351, 5.905, 0.0], [-8.351, 5.905, 0.0], [-7.834, -0.916, 40.674]], "species": ["Pd", "Pd", "Pd", "Pd", "Pd", "Pd", "Pd", "Pd", "Pd", "Zr", "Zr", "Zr", "Zr", "Zr", "Zr", "Zr", "Zr", "Zr", "Ga", "Sb", "Ga", "Sb", "Ga", "Ga", "Sb", "Sb", "Sb", "Zr", "As", "As", "As", "As", "Ga", "Ga", "Ga", "Ga", "Ga", "Sb", "Ga", "Ga", "Ga", "Sb", "Sb", "Sb", "As", "Ga", "As", "Ga", "As", "Ga", "As", "Ga", "Ga", "Sb", "Ga", "Sb", "Ga", "Sb", "Ga", "Sb", "As", "Ga", "As", "Ga", "As", "Ga", "As", "Ga", "Ga", "Sb", "Ga", "Sb", "Ga", "Sb", "Ga", "Sb", "As", "Ga", "As", "Ga", "As", "Ga", "As", "Ga", "Ga", "Sb", "Ga", "Sb", "Ga", "Sb", "Ga", "Sb", "As", "As", "As", "Ga", "As", "Ga", "Ga", "Ga", "Ga", "Ga", "Sb", "Ga", "Ga", "Sb", "Zr", "Sb", "Sb", "As", "As", "As", "As", "Ga", "Zr", "Zr", "Zr", "Zr", "Zr", "Zr", "Zr", "Zr", "Ga", "Pd", "Pd", "Pd", "Pd", "Pd", "Pd", "Pd", "Pd", "Pd", "Zr", "Zr", "Zr", "Zr", "Zr", "Zr", "Zr", "Zr", "Zr", "Zr", "Zr", "Zr", "Zr", "Zr", "Zr", "Zr", "Zr", "Zr", "Pd", "Pd", "Pd", "Pd", "Pd", "Pd", "Pd", "Pd", "Pd", "Zr", "Zr", "Zr", "Zr", "Zr", "Zr", "Zr", "Zr", "Zr", "Zr", "Zr", "Zr", "Zr", "Zr", "Zr", "Zr", "Zr", "Zr"], "cartesian_positions_angstrom": [[-1.901, 2.771, -15.614], [-0.056, 5.354, -15.637], [1.821, 7.949, -15.613], [-2.688, 7.269, -15.571], [-0.883, 9.938, -15.612], [-7.385, 6.626, -15.569], [2.772, 3.341, -15.575], [4.622, 5.901, -15.596], [-4.507, 4.622, -15.42], [0.34, 3.007, -13.835], [2.194, 5.63, -13.759], [4.133, 8.077, -13.853], [-3.16, 9.536, -13.761], [6.884, 6.291, -13.763], [-2.16, 5.068, -13.762], [1.411, 10.252, -13.757], [-0.386, 7.721, -13.67], [-4.964, 6.916, -13.658], [-4.542, 4.441, -12.274], [2.697, 3.338, -12.085], [-0.874, 10.1, -11.915], [-7.629, 6.624, -11.883], [4.665, 5.702, -11.833], [0.001, 5.377, -11.811], [-2.07, 2.688, -11.943], [1.967, 7.886, -11.807], [-2.477, 7.369, -11.623], [-5.135, 6.597, -10.58], [-0.164, 10.151, -9.419], [0.039, 4.596, -9.394], [-4.257, 4.373, -9.296], [4.304, 4.746, -9.357], [2.214, 3.385, -9.429], [-2.022, 3.186, -9.373], [1.979, 8.893, -9.358], [-2.279, 8.904, -9.27], [-0.039, 11.651, -7.392], [-6.271, 7.384, -7.481], [-4.235, 5.75, -7.25], [0.0, 5.839, -7.262], [4.237, 5.894, -7.212], [6.316, 7.44, -7.342], [-2.16, 7.302, -7.246], [2.091, 7.366, -7.27], [-4.176, 4.429, -5.22], [2.088, 8.96, -5.22], [0.0, 10.334, -5.22], [-2.088, 8.96, -5.22], [0.0, 4.429, -5.22], [-2.088, 3.055, -5.22], [4.176, 4.429, -5.22], [2.088, 3.055, -5.22], [-4.176, 5.803, -3.132], [2.088, 7.381, -3.132], [0.0, 11.708, -3.132], [-2.088, 7.381, -3.132], [0.0, 5.803, -3.132], [6.264, 7.381, -3.132], [4.176, 5.803, -3.132], [-6.264, 7.381, -3.132], [-4.176, 4.429, -1.044], [2.088, 8.96, -1.044], [0.0, 10.334, -1.044], [-2.088, 8.96, -1.044], [0.0, 4.429, -1.044], [-2.088, 3.055, -1.044], [4.176, 4.429, -1.044], [2.088, 3.055, -1.044], [-4.176, 5.803, 1.044], [2.088, 7.381, 1.044], [0.0, 11.708, 1.044], [-2.088, 7.381, 1.044], [0.0, 5.803, 1.044], [6.264, 7.381, 1.044], [4.176, 5.803, 1.044], [-6.264, 7.381, 1.044], [-4.176, 4.429, 3.132], [2.088, 8.96, 3.132], [0.0, 10.334, 3.132], [-2.088, 8.96, 3.132], [0.0, 4.429, 3.132], [-2.088, 3.055, 3.132], [4.176, 4.429, 3.132], [2.088, 3.055, 3.132], [-4.176, 5.803, 5.22], [2.088, 7.381, 5.22], [0.0, 11.708, 5.22], [-2.088, 7.381, 5.22], [0.0, 5.803, 5.22], [6.264, 7.381, 5.22], [4.176, 5.803, 5.22], [-6.264, 7.381, 5.22], [0.031, 10.287, 7.176], [-0.043, 4.241, 7.056], [4.16, 4.521, 7.343], [-2.227, 3.069, 7.322], [-4.279, 4.418, 7.38], [-2.134, 9.003, 7.397], [2.174, 3.039, 7.392], [2.031, 8.712, 7.552], [0.162, 6.285, 8.271], [0.255, 12.051, 8.881], [-1.916, 1.586, 9.48], [4.309, 5.836, 9.526], [-4.192, 5.314, 9.765], [-1.907, 7.529, 9.779], [1.076, 7.967, 10.138], [1.476, 5.102, 10.305], [2.336, 1.736, 9.756], [0.664, 10.478, 10.699], [3.623, 8.459, 10.53], [4.57, 3.874, 12.044], [-0.457, 3.271, 12.005], [5.967, 5.926, 12.188], [0.242, 0.682, 12.334], [-1.197, 9.238, 12.133], [-3.915, 7.028, 11.965], [3.206, 6.292, 12.206], [-5.68, 4.248, 12.416], [-0.728, 5.899, 12.239], [-2.883, 2.681, 12.395], [2.056, 3.292, 12.496], [1.039, 7.897, 13.149], [-5.843, 6.739, 14.041], [-3.317, 5.09, 14.02], [-1.365, 7.617, 14.449], [0.545, 10.301, 14.445], [4.255, 3.732, 14.508], [-0.423, 3.166, 14.496], [1.471, 5.604, 14.434], [3.344, 8.292, 14.496], [6.153, 6.45, 14.619], [1.944, 3.363, 15.959], [3.781, 6.022, 15.979], [-2.741, 2.816, 15.971], [-3.691, 7.298, 15.858], [-1.763, 9.972, 15.945], [0.148, 0.794, 15.912], [-0.913, 5.396, 15.927], [0.991, 7.998, 16.036], [-5.477, 4.724, 15.974], [-5.952, 7.018, 18.056], [4.258, 3.708, 17.96], [6.134, 6.37, 17.966], [-3.179, 5.081, 18.056], [-1.364, 7.675, 17.98], [0.531, 10.321, 18.016], [-0.394, 3.09, 17.976], [1.445, 5.681, 17.996], [3.331, 8.338, 18.028], [-5.504, 4.711, 19.738], [-3.659, 7.371, 19.785], [-1.807, 9.984, 19.701], [-2.675, 2.76, 19.708], [-0.831, 5.38, 19.727], [0.986, 7.993, 19.682], [0.054, 0.834, 19.748], [1.925, 3.419, 19.714], [3.796, 6.017, 19.634], [-5.967, 7.032, 21.429], [4.234, 3.771, 21.395], [6.083, 6.382, 21.403], [-3.179, 5.044, 21.429], [-1.321, 7.675, 21.393], [0.529, 10.304, 21.395], [-0.388, 3.113, 21.431], [1.484, 5.725, 21.41], [3.322, 8.317, 21.411], [-5.511, 4.72, 23.476], [-3.654, 7.358, 23.448], [-1.808, 9.99, 23.428], [-2.71, 2.745, 23.484], [-0.854, 5.408, 23.493], [0.995, 8.01, 23.459], [0.064, 0.809, 23.458], [1.949, 3.443, 23.484], [3.799, 6.038, 23.537]]}}], "notes_on_the_results": {"notes": ["at electron barriers under 0.19 eV the Fermi level is inside r²SCAN's own conduction band, whose electrons may hold the barrier up", "in all of its cells the two crystals have mixed, so the interface isn't abrupt: the barrier there is that of the mixed layer found, and not of the contact's own crystal and face, and the interface energy includes the heat of that reaction, as far as this thin cell and short search let it go", "the search could add or remove atoms at the chemical potentials given, as if from a reservoir, and the interface energy includes what that gained; had the two crystals been their only source, with pure elements left over or the alloy's proportions shifted, the same cells would give −0.03 J/m², or less if those elements reacted in turn"]}, "run_times": ["structure search with the learned potential PET-MAD, 5 runs (125 to 187 atoms): 571 to 783 s each on 16 vCPUs (AMD EPYC).", "r²SCAN relaxation in our DFT code, 2 runs (177 to 187 atoms): 464 to 482 s each on 60 vCPUs (AMD EPYC).", "r²SCAN single point in our DFT code (187 atoms): 436 s on 60 vCPUs (AMD EPYC).", "r²SCAN relaxation in our DFT code, 2 runs (125 to 165 atoms): 336 to 723 s each on 16 vCPUs (AMD EPYC, Intel Xeon).", "r²SCAN single point in our DFT code, 2 runs (165 to 177 atoms): 208 to 309 s each on 60 vCPUs (AMD EPYC, Intel Xeon).", "r²SCAN single point in our DFT code (125 atoms): 157 s on 16 vCPUs (AMD EPYC)."]}